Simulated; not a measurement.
{"formula": "ZnSe", "space_group": "F-43m", "property": "relaxed structure and ground state", "method": {"name": "optB86b-vdW", "program": "VASP 6.6.1", "in_general": "The crystal is relaxed with density functional theory in VASP, a plane-wave PAW code, using optB86b-vdW, a nonlocal van der Waals functional, with spin. DFT starts from a learned potential's guess (PET-MAD or PET-OMat) where that lies near the starting structure, and from the starting structure too where the guess goes far. A few collinear magnetic orders are tried wherever a moment survives, and the relaxation keeps the starting symmetry unless such an order lowers it. All this is at 0 K, for perfectly ordered crystals, without zero-point energy, spin–orbit coupling or a Hubbard U. VASP gives the energies, forces and stresses, and our own optimiser moves the atoms and the cell, with the stress corrected for the finite cutoff."}, "values": {"volume_Å3_per_atom": 23.03, "density_g_per_cm3": 5.2, "formation_energy_eV_per_atom": -0.681, "band_gap_eV": 1.14, "least_direct_gap_eV": 1.14, "magnetic_order": "none"}, "structure": {"cell": {"a": 5.691}, "sites": [["Zn", "4a", 0, 0, 0], ["Se", "4c", 0.25, 0.25, 0.25]], "relaxed_in": "optB86b-vdW", "starting_structure": "a measured one from the Crystallography Open Database", "before_relaxation": {"space_group": "F-43m", "cell": {"a": 5.668}, "sites": [["Zn", "4a", 0, 0, 0], ["Se", "4c", 0.25, 0.25, 0.25]]}}, "measured": ["Measured at an unlisted temperature: a = 5.668 Å (Wyckoff, Crystal Structures, volume 1, 1963; COD 9008857). The relaxed volume is 1.2% larger."], "notes_on_the_results": {"notes": ["Relaxed ZnSe: space group F-43m, 2 atoms in the primitive cell, 23.03 Å³ per atom, 5.20 g/cm³", "Neighbours: Zn has 4 Se at 2.46 Å [ZnSe₄ tetrahedron]. Se has 4 Zn at 2.46 Å.", "Formation energy: −0.681 eV per atom, from hcp Zn (space group P6_3/mmc) and trigonal Se (space group P3_121).", "Magnetism: no moments survive from a start with parallel spins.", "Band gap (optB86b-vdW): 1.14 eV, direct, at Γ."]}, "run_times": {"this_calculation": ["VASP, optB86b-vdW single point, 2 runs (2 atoms): 8 s (432 k-points) and 9 s (5×5×5 k-mesh, spin-polarised, light settings) on 16 vCPUs (AMD EPYC).", "The learned potential PET-OMat, finite-difference Hessian to precondition DFT's relaxation (2 atoms): 10 s on 4 vCPUs (AMD EPYC).", "VASP, optB86b-vdW relaxation (2 atoms, 5×5×5 k-mesh, 3 steps): 20 s on 16 vCPUs (Intel Xeon).", "VASP, optB86b-vdW single point with band energies (2 atoms, 6×6×6 k-mesh, bands at 53 k-points): 21 s on 16 vCPUs (Intel Xeon).", "Together these used 16 vCPU-minutes."]}}